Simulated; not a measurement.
{"formula": "Zr5Al3P", "space_group": "P6_3/mcm", "property": "plasma frequency and Fermi velocity", "method": {"name": "r²SCAN", "program": "The DFT code and BoltzTraP2 26.3.1", "known_error": "In our tests on 28 metals, its plasma frequencies missed the measured ones by 13% in the median and were mostly too high, most of all in the magnets Fe and FeSn, at 1.7 and 2.6 times the measured."}, "notes": ["BoltzTraP2 interpolated the bands from 6144 irreducible k-points. The sums over the Fermi surface are at 300 K, without spin–orbit coupling. The plasma frequency is Drude's, unscreened. All electrons are taken to have one mean free path λ, which isn't calculated. Correlations that make electrons heavier are left out."], "structure": {"cell": {"a": 8.361, "c": 5.92}, "sites": [["Zr", "4d", "1/3", "2/3", 0], ["Zr", "6g", 0.2516, 0, 0.25], ["Al", "6g", 0.6035, 0, 0.25], ["P", "2b", 0, 0, 0]], "relaxed_in": "r²SCAN", "starting_structure": "a calculated one from the Alexandria database"}, "values": {"plasma_frequency_eV": 2.59, "rms_fermi_velocity_1e5_m_per_s": 2.75, "resistivity_times_mean_free_path_1e-16_ohm_m2": 22.0, "lowest_plasma_frequency_eV": 2.03, "highest_plasma_frequency_eV": 3.45, "resistivity_times_mean_free_path_along_best_axis_1e-16_ohm_m2": 12.8, "resistivity_times_mean_free_path_along_worst_axis_1e-16_ohm_m2": 34.6}, "ground_state": {"method": "r²SCAN", "program": "dft", "energy_above_hull_meV_per_atom": 59, "magnetic_order": "none"}, "notes_on_the_results": {"notes": ["The plasma frequency is 2.03 eV in the ab plane and 3.45 along c, with a root mean square of 2.59. On their own k-mesh, these sums have 0.68 states per eV and atom at the Fermi level.", "The resistivity times λ is 34.6 × 10⁻¹⁶ Ω m² in the ab plane and 12.8 along c, with a harmonic mean of 22.0."]}, "run_times": {"this_property": ["r²SCAN single point with band energies, 26 runs (18 atoms, 175 k-points): from 10 s (bands at 35 k-points) to 40 s (bands at 615 k-points) on 16 vCPUs, summing to 13 min.", "BoltzTraP2, band interpolation and Boltzmann transport, 6 runs (18 atoms, 10 bands): from 3 s (35 irreducible k-points) to 51 s (2,300 irreducible k-points) on 4 vCPUs (AMD EPYC), summing to 78 s.", "BoltzTraP2, band interpolation and Boltzmann transport (18 atoms, 10 bands, 6,144 irreducible k-points): 4.7 min on 32 vCPUs (AMD EPYC).", "Together these used 6.1 vCPU-hours."]}}